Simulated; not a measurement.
{"formula": "Ba2Pd2Ga", "space_group": "R-3m", "property": "optical response and colour of a metal", "method": {"name": "r²SCAN+rVV10", "program": "dft", "known_error": "In our tests on 21 metals, its reflectance near 633 nm missed the measured one by 4 percentage points in the median, but by 19 to 28 in copper, TiN and AuAl₂, and in an earlier test by 38 in VN."}, "notes": ["The spectrum is that of independent particles, without local fields or spin–orbit coupling. The free electrons' damping isn't calculated, but taken as 0.1 eV. The transitions between bands are smeared by 0.1 eV, and their lifetimes, which would smooth peaks and dips, are left out.", "A reflectance is a flat surface's at normal incidence, and the colour is that of its mirror reflection in daylight. They and ε are means over polarisations. The film is free-standing and has that mean ε, and the sunlight is AM1.5G. The sphere is far smaller than the wavelength, and a value for a range is a mean over photon energy. The dip is the lowest clear local minimum from 390 to 750 nm, and its place is only rough.", "These are the figures of the magnetic order that is given, and can change much with that order. The plasma energy and colour can be far off if the moments are false. Local fields would change ε most for light polarised perpendicular to its layers.", "The lowest plasmon is taken as the first energy at which ε₁ rises through zero with an ε₂ under 2, or under 5 if that zero is sharp. The strongest peak of energy loss can lie far higher.", "The remaining notes are on the crystal's structure and ground state.", "r²SCAN+rVV10 can give a metal moments that are too large, or that the real one lacks, and can choose the wrong order."], "caution": "The crystal's structure or ground state is in some doubt; see the notes after the results.", "values": {"unscreened_plasma_energy_of_free_electrons_eV": 3.78, "least_unscreened_plasma_energy_over_polarisations_eV": 1.88, "polarisation_of_plasmon_and_onset": "across c", "lowest_plasmon_eV": 6.91, "interband_onset_eV": null, "reflectance_percent": {"450 nm": 42, "550 nm": 42, "633 nm": 45, "650 nm": 48}, "permittivity_at_633_nm": {"ε1": -2.2, "ε2": 6.9}, "dip_in_reflectance": {"wavelength_nm": 580, "reflectance_percent": 38}, "interband_ε2": {"0.5 eV": 45, "0.75 eV": 30, "1 eV": 17, "1.25 eV": 14, "1.5 eV": 11, "2 eV": 6.6, "3 eV": 7.0, "5 eV": 3.6}, "plasmonic_quality_−ε1/ε2_at_633_nm": 0.32, "colour_CIELAB": {"L*": 70, "a*": 0, "b*": -1, "C*": 1}, "sunlight_absorbed_by_an_opaque_piece_percent": 45, "daylight_through_a_10_nm_film_percent": 47, "width_of_hyperbolic_range_eV": 0.0, "absorption_of_a_small_sphere_in_water_um2_per_um3": {"400 to 700 nm": 29, "700 to 1350 nm": 8.2}, "mean_interband_ε2_from_800_to_2500_nm": 21}, "structure": {"cell": {"a": 4.401, "c": 28.487}, "sites": [["Ba", "6c", 0, 0, 0.4259], ["Pd", "6c", 0, 0, 0.3126], ["Ga", "3a", 0, 0, 0]], "relaxed_in": "r²SCAN+rVV10", "starting_structure": "a calculated one from the Alexandria database"}, "ground_state": {"method": "r²SCAN+rVV10", "program": "dft", "energy_above_hull_meV_per_atom": 58, "magnetic_order": "ferromagnetic", "kind_of_order_is_decided_in_this_method": false}, "notes_on_the_results": {"notes": ["The free electrons' plasma energy is 3.78 eV (4.4 across c and 1.9 along c). The plasmon is given for light polarised across c, where the crystal conducts best. With the transitions between bands, the lowest plasmon lies at 6.91 eV, where that polarisation's ε₁ rises through zero and ε₂, with the free electrons' part, is 1.6. By axis, the lowest plasmons are: 6.91 eV across c and 6.09 eV (a zero at 0.36 eV is too damped) along c.", "Up to 8 eV, the mean ε₂ of the transitions between bands has a local peak of 8.8 at 2.3 eV. For light polarised across c, the ε₂ of the transitions between bands is already over 1 at 0.3 eV, the lowest energy that is looked at, so no onset is given. A clear window, in which it stays under 1 just above the plasmon, is looked for only where the plasmon lies under 5 eV.", "At 633 nm, by axis, ε is −3.7 + 7.0i across c and 0.92 + 6.6i along c. Depending on the polarisation, it reflects 51% across c and 33% along c, a contrast of 18 points.", "Between 0.5 and 5 eV, a small sphere of it in water absorbs with its most prominent peak at 3.95 eV, where its cross-section for each volume is 87 μm² per μm³ and ε is −2.2 + 3.5i for the polarisation that absorbs most. The sphere's plasmon needs ε₁ near −3.5 and a small ε₂.", "From 1.91 eV to 3.53 eV, ε₁ is negative for one polarisation and positive for another, and that is the widest of several such stretches. But to count as hyperbolic it has to be larger in size than ε₂ in both, and no such range is 0.05 eV wide. Within that stretch it comes nearest at 2.86 eV, where ε is −3.2 + 7.4i across c and 3.3 + 7.8i along c.", "The remaining notes are on the crystal's structure and ground state.", "Another structure of this formula, one built by analogy with a form of Ca₂Pd₂Ga, in space group C2/c, lies 51 meV per atom below the crystal.", "The magnetic order is undecided, since no order with opposed spins was tried."]}, "run_times": {"this_property": ["r²SCAN+rVV10 single point with independent-particle optics (5 atoms, 722 k-points, 361-point k-mesh for the optics, 100 bands, k·p interpolation between the k-points, spin-polarised): 60 s on 16 vCPUs (Intel Xeon)."]}}